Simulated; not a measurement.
{"formula": "GaTaO4", "space_group": "Cmmm", "property": "infrared spectrum", "method": {"name": "r²SCAN, from the harmonic vibrations at Γ and the Born charges", "program": "dft", "known_error": "In our tests of r²SCAN on 200 measured infrared and Raman lines of 41 crystals, half of the frequencies were within 1.6% and nine in ten within 7%, soft ones worst, but no intensity was compared with a measurement."}, "notes": ["By symmetry, the optical modes are 2Ag + 2B1g + B2g + B3g, seen in Raman spectra alone; and 3B1u + 3B2u + 3B3u, seen in infrared spectra alone.", "Only a few kinds of bond are examined in naming a mode's motion, so it may also stretch others.", "The lines are at their harmonic, transverse frequencies. Stability away from Γ wasn't calculated. Intensities are areas, averaged over directions and for a mole of the formula as it's written. A relative one has the largest as 100, and is null where symmetry forbids the line. Brackets give the direction of the field that is absorbed. Only the main shares of the kinetic energy are given.", "The values leave out spin–orbit coupling.", "The remaining notes are on the crystal's structure and ground state.", "The gap in r²SCAN is typically 20 to 30% too narrow, by our tests."], "caution": "The crystal's structure or ground state is in some doubt; see the notes after the results.", "values": {"infrared_active_lines": 9, "strongest_line_cm-1": 289, "its_intensity_km_per_mol": 2349, "total_intensity_km_per_mol": 7435, "highest_polar_longitudinal_frequency_cm-1": 802, "lines": [{"frequency_cm-1": 89, "symmetry": "B1u (∥ c)", "relative_intensity": 22, "raman_active": false, "kinetic_energy": "Ta 41%, Ga 38%, O 21%"}, {"frequency_cm-1": 146, "symmetry": "B1g", "relative_intensity": null, "raman_active": true, "kinetic_energy": "O 100%"}, {"frequency_cm-1": 198, "symmetry": "B2u (∥ b)", "relative_intensity": 26, "raman_active": false, "kinetic_energy": "Ga 75%, O 17%", "motion": "stretches Ga–O"}, {"frequency_cm-1": 227, "symmetry": "B3u (∥ a)", "relative_intensity": 62, "raman_active": false, "kinetic_energy": "O 69%, Ga 29%"}, {"frequency_cm-1": 272, "symmetry": "B2u (∥ b)", "relative_intensity": 18, "raman_active": false, "kinetic_energy": "O 73%, Ta 25%"}, {"frequency_cm-1": 289, "symmetry": "B1u (∥ c)", "relative_intensity": 100, "raman_active": false, "kinetic_energy": "O 66%, Ga 33%", "motion": "stretches Ta–O and Ga–O"}, {"frequency_cm-1": 315, "symmetry": "B3u (∥ a)", "relative_intensity": 5, "raman_active": false, "kinetic_energy": "Ga 48%, Ta 39%"}, {"frequency_cm-1": 376, "symmetry": "B2g", "relative_intensity": null, "raman_active": true, "kinetic_energy": "O 100%", "motion": "stretches Ga–O"}, {"frequency_cm-1": 435, "symmetry": "B1g", "relative_intensity": null, "raman_active": true, "kinetic_energy": "O 100%"}, {"frequency_cm-1": 467, "symmetry": "B1u (∥ c)", "relative_intensity": 0, "raman_active": false, "kinetic_energy": "O 93%", "motion": "stretches Ga–O"}, {"frequency_cm-1": 521, "symmetry": "B3u (∥ a)", "relative_intensity": 57, "raman_active": false, "kinetic_energy": "O 98%", "motion": "stretches Ta–O and Ga–O"}, {"frequency_cm-1": 541, "symmetry": "B3g", "relative_intensity": null, "raman_active": true, "kinetic_energy": "O 100%", "motion": "stretches Ta–O"}, {"frequency_cm-1": 544, "symmetry": "B2u (∥ b)", "relative_intensity": 26, "raman_active": false, "kinetic_energy": "O 89%", "motion": "stretches Ta–O and Ga–O"}, {"frequency_cm-1": 643, "symmetry": "Ag", "relative_intensity": null, "raman_active": true, "kinetic_energy": "O 100%", "motion": "stretches Ta–O and Ga–O"}, {"frequency_cm-1": 838, "symmetry": "Ag", "relative_intensity": null, "raman_active": true, "kinetic_energy": "O 100%", "motion": "stretches Ta–O and Ga–O"}]}, "structure": {"cell": {"a": 6.472, "b": 6.667, "c": 3.025}, "sites": [["Ga", "2a", 0, 0, 0], ["Ta", "2c", 0.5, 0, 0.5], ["O", "4h", 0.1956, 0, 0.5], ["O", "4i", 0, 0.3061, 0]], "relaxed_in": "r²SCAN", "starting_structure": "a calculated one from the Alexandria database"}, "ground_state": {"method": "r²SCAN", "program": "dft", "energy_above_hull_meV_per_atom": 30, "magnetic_order": "none"}, "notes_on_the_results": {"notes": ["The Born charges, as means over directions and each element's atoms, are 3.94 for Ga, 6.58 for Ta and −2.63 for O. A line's dipole needn't follow from the mean Born charges, since their principal values run from 4.40 to 8.37 for Ta and from −4.26 to −1.29 for O.", "The remaining notes are on the crystal's structure and ground state.", "The crystal lies 30 meV per atom above another structure of this formula, one built by analogy with a form of InTaO₄, in space group P2/c."]}, "run_times": {"this_property": ["r²SCAN DFPT Γ-point phonons, permittivity and Born charges with their ground state (6 atoms, 216 k-points, further k-points of its own for the field's response): 13 s on 16 vCPUs (AMD EPYC)."]}}